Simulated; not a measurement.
{"material": "amorphous Al₀.₉Nb₀.₁O₁.₆ on monolayer MoS₂", "family": "amorphous insulators on monolayer channels", "design": {"channel": "MoS2", "host": "Al", "guest": "Nb", "share": 0.1, "nitrogen": 0}, "what": "one periodic stack of amorphous Al₀.₉Nb₀.₁O₁.₆ and monolayer MoS₂, with two interfaces", "formula": "Al45Mo12Nb5H8O84S24", "method": "A stack is periodic, with one perfect trigonal prismatic sheet of 12 formula units between the two faces of a film of the insulator. The film was melted and quenched alone by the learned potential PET-MAD, with every mass set to 25 u, and four hydrogens on each face, which extra anions balance (two H₂O in an oxide). Restraints kept it within 21 Å, the anions apart, and each hydrogen on an anion near its face. That potential, with D3's dispersion, laid the sheet on the film and set the stack's height. Then r²SCAN+rVV10 relaxed its atoms for up to about eight steps at Γ, and r²SCAN at one other k-point lined up the sheet and the film's middle by the potentials at their atoms. The insulator's edges are medians over 6 cells of the glass alone, which PET-MAD quenched and r²SCAN relaxed. They are from PBE0 with 1/ε∞ of exact exchange, in one snapshot of PET-MAD's zero-point and 300 K vibrations. The sheet is cut from the 2H crystal, as r²SCAN+rVV10 relaxes that. Its edges are the free sheet's in HSE06, each moved as spin–orbit coupling moves r²SCAN's. The code is our DFT code, but for the crystal, the spin–orbit shifts and the glass's ε∞, which are VASP's.", "check_against_measurements": {"summary": "This method failed its check, against 20 barriers for holes by photoemission on MoS₂ and WS₂ of one or more layers. A change of insulator was 1.31 eV off (root mean square), where 0.5 was allowed and predicting no change gives 1.28. The values were 1.0 eV off, and the worst, one each of TiO₂ and ZnO, 2.5 eV. Three changes of channel on silica were 0.95 eV off, against 0.57. Six conduction edges by internal photoemission were from 0.4 eV too low to 1.4 eV too high. These figures are from before hydrogen was tethered to the anions in the melt. The channel's gap, which the barrier for electrons subtracts, is unchecked, as are the density, the permittivity and the bonds.", "properties": {}}, "caveats": ["The barriers rest on the dipoles of the film's faces, which the potential and the assumed amount of hydrogen set, and the standard errors leave that out. The potential feels no long-range field, and nothing keeps a film unpolarised. So a stack's barriers are for the film's middle, between faces whose own can differ by 2 eV. An insulator that is grown on a sheet may meet it quite differently, and its screening of the sheet's gap isn't included.", "A stack has a gap if r²SCAN gives it over 0.3 eV at its one k-point. The others are averaged in, and the mean is unsound if they are the majority.", "By our own rule, a cell is partly crystallised if its cations' strongest Bragg peak is over half a perfect crystal's. Glassy ones have 0.15 to 0.4 of it, and some lie between.", "The hybrid's gaps of these glasses can miss those of real films by about 2 eV either way. Silica's is 9.9 eV against a measured 8.9 (Afanas'ev and Stesmans, 2000).", "The quick quench leaves defects in some films, such as molecules of water, or silicon with under four anions."], "against_photoemission": "This very pair wasn't compared. In the check's Al₂O₃ on monolayer MoS₂, the insulator's conduction edge over the channel's valence edge is 0.31 eV above one group's measured value, and the barrier for holes is 0.61 eV below one group's measured value. In the check's Al₂O₃ on multilayer MoS₂, the barrier for holes is within 0.1 eV of the median of 2 series of measurements (whose values span 0.0 eV). This design may miss by another amount.", "this_stack": {"electron_barrier_ev": 2.129, "hole_barrier_ev": 2.706, "r2scan_gap_at_one_k_point_ev": 2.084}, "mean_of_all_stacks": {"electron_barrier_ev": 1.982, "hole_barrier_ev": 2.853, "percent_with_a_gap": 100.0}, "partly_crystallised": false, "strongest_bragg_peak_of_the_cations": 0.216, "closest_pair_across_without_hydrogen": {"atoms": "S–O", "angstrom": 2.92}, "hydrogens_on_no_anion": 0, "oxygens_with_two_or_more_hydrogens": 1, "quench_ps": 13.8, "structure_from_learned_potential": {"lattice_angstrom": [[11.0, 0.0, 0.0], [-5.5, 9.526, 0.0], [0.0, 0.0, 26.764]], "sites_fractional": [["Mo", 0.1675, 0.685, 0.0543], ["S", 0.8342, 0.3507, 0.9964], ["S", 0.8339, 0.3501, 0.1124], ["Mo", 0.3344, 0.0164, 0.0541], ["S", 0.0007, 0.6835, 0.9962], ["S", 0.0011, 0.6847, 0.1124], ["Mo", 0.1664, 0.1821, 0.0545], ["S", 0.8341, 0.8496, 0.9961], ["S", 0.8348, 0.851, 0.1122], ["Mo", 0.3344, 0.5176, 0.0548], ["S", 0.0008, 0.1834, 0.996], ["S", 0.9994, 0.1823, 0.1121], ["Mo", 0.5005, 0.8511, 0.0547], ["S", 0.168, 0.5176, 0.9965], ["S", 0.167, 0.5188, 0.112], ["Mo", 0.502, 0.35, 0.0542], ["S", 0.1676, 0.0164, 0.9962], ["S", 0.1677, 0.0165, 0.1123], ["Mo", 0.6678, 0.6837, 0.0544], ["S", 0.3332, 0.3491, 0.9972], ["S", 0.3347, 0.3499, 0.1122], ["Mo", 0.8337, 0.0164, 0.0538], ["S", 0.501, 0.6853, 0.9971], ["S", 0.5011, 0.6844, 0.1127], ["Mo", 0.6676, 0.1833, 0.0542], ["S", 0.3346, 0.8504, 0.9962], ["S", 0.3338, 0.851, 0.1125], ["Mo", 0.8347, 0.5174, 0.0545], ["S", 0.5015, 0.1833, 0.996], ["S", 0.5009, 0.1832, 0.1122], ["Mo", 0.0009, 0.8498, 0.0542], ["S", 0.6686, 0.5173, 0.9965], ["S", 0.6676, 0.5171, 0.1125], ["Mo", 0.0004, 0.3499, 0.0543], ["S", 0.6669, 0.0167, 0.9962], ["S", 0.6683, 0.0176, 0.1122], ["O", 0.9556, 0.9089, 0.3117], ["O", 0.1413, 0.4624, 0.3036], ["O", 0.9292, 0.6407, 0.6469], ["O", 0.1355, 0.1478, 0.4748], ["Al", 0.0185, 0.9549, 0.5953], ["O", 0.4119, 0.6683, 0.8227], ["O", 0.8178, 0.7878, 0.5894], ["Al", 0.4289, 0.5205, 0.6724], ["O", 0.6345, 0.0917, 0.5051], ["O", 0.3936, 0.213, 0.8692], ["Al", 0.1902, 0.5049, 0.4238], ["O", 0.8653, 0.109, 0.4559], ["O", 0.1723, 0.9135, 0.4848], ["Al", 0.0772, 0.9615, 0.4462], ["O", 0.6928, 0.1379, 0.6968], ["Al", 0.4018, 0.7656, 0.6034], ["O", 0.0853, 0.6805, 0.317], ["O", 0.5122, 0.6677, 0.6333], ["O", 0.4687, 0.4356, 0.3235], ["O", 0.7774, 0.9557, 0.8408], ["Al", 0.2667, 0.2286, 0.8263], ["O", 0.3223, 0.5558, 0.4727], ["O", 0.5744, 0.2266, 0.3031], ["Al", 0.0397, 0.1866, 0.4302], ["O", 0.4196, 0.7709, 0.3211], ["Al", 0.8406, 0.9789, 0.3278], ["Al", 0.5391, 0.9139, 0.519], ["O", 0.1927, 0.8874, 0.7038], ["O", 0.0326, 0.0544, 0.3927], ["Al", 0.9986, 0.3786, 0.7311], ["Al", 0.789, 0.3131, 0.8136], ["Al", 0.2415, 0.6581, 0.3172], ["Al", 0.9354, 0.1253, 0.8078], ["Al", 0.863, 0.4577, 0.6466], ["O", 0.2042, 0.6427, 0.3883], ["Al", 0.2065, 0.2468, 0.6499], ["O", 0.9098, 0.6971, 0.7461], ["O", 0.4968, 0.528, 0.905], ["Al", 0.7554, 0.1892, 0.4563], ["O", 0.411, 0.8547, 0.7481], ["Al", 0.8095, 0.7304, 0.3091], ["Al", 0.0064, 0.7781, 0.6921], ["O", 0.363, 0.8447, 0.5436], ["O", 0.2434, 0.4242, 0.6619], ["O", 0.451, 0.5675, 0.7326], ["Al", 0.3172, 0.5257, 0.774], ["O", 0.8652, 0.2224, 0.8338], ["O", 0.3521, 0.4124, 0.815], ["O", 0.1546, 0.4943, 0.7584], ["Al", 0.676, 0.801, 0.6132], ["O", 0.805, 0.3432, 0.493], ["Al", 0.9484, 0.5198, 0.4816], ["O", 0.5951, 0.8256, 0.4733], ["O", 0.0981, 0.3387, 0.392], ["Nb", 0.4912, 0.3586, 0.5821], ["Al", 0.7161, 0.2588, 0.5495], ["Al", 0.0852, 0.7098, 0.3833], ["O", 0.9636, 0.2044, 0.7416], ["Al", 0.5813, 0.5185, 0.3813], ["Al", 0.1785, 0.5289, 0.6403], ["Al", 0.9449, 0.1847, 0.5847], ["Al", 0.4507, 0.2598, 0.3286], ["O", 0.1925, 0.1309, 0.5973], ["O", 0.689, 0.3667, 0.6641], ["O", 0.9151, 0.1541, 0.3154], ["O", 0.8988, 0.965, 0.7613], ["O", 0.6979, 0.8051, 0.3], ["O", 0.8494, 0.6145, 0.5042], ["Al", 0.4384, 0.1068, 0.8276], ["O", 0.4353, 0.1295, 0.7044], ["Al", 0.5029, 0.6427, 0.4534], ["O", 0.9649, 0.0518, 0.5562], ["O", 0.9812, 0.4846, 0.2321], ["Al", 0.1756, 0.5076, 0.5246], ["O", 0.1667, 0.3645, 0.2029], ["Al", 0.9292, 0.5448, 0.2878], ["O", 0.5513, 0.2339, 0.568], ["O", 0.0606, 0.4462, 0.4693], ["Al", 0.2634, 0.0652, 0.7266], ["Al", 0.6928, 0.2929, 0.3521], ["Al", 0.1655, 0.2036, 0.538], ["O", 0.6196, 0.5744, 0.4512], ["O", 0.2595, 0.6621, 0.2434], ["O", 0.2746, 0.1393, 0.3283], ["O", 0.4153, 0.3567, 0.647], ["O", 0.8756, 0.3995, 0.3298], ["O", 0.5819, 0.3565, 0.3817], ["O", 0.1155, 0.8812, 0.3891], ["O", 0.4188, 0.9497, 0.8476], ["O", 0.5918, 0.8664, 0.5743], ["O", 0.3014, 0.1074, 0.79], ["O", 0.7166, 0.9157, 0.3804], ["O", 0.649, 0.5329, 0.577], ["Al", 0.4199, 0.8279, 0.8091], ["Al", 0.8101, 0.6638, 0.4394], ["O", 0.8367, 0.4462, 0.581], ["O", 0.0907, 0.3226, 0.5509], ["O", 0.0912, 0.6265, 0.5258], ["O", 0.7268, 0.2006, 0.3957], ["O", 0.168, 0.1431, 0.7052], ["Al", 0.5657, 0.7786, 0.3452], ["O", 0.0585, 0.8231, 0.5738], ["O", 0.7557, 0.9486, 0.6565], ["Al", 0.3447, 0.8619, 0.6918], ["O", 0.8426, 0.3754, 0.7504], ["O", 0.9434, 0.6086, 0.4246], ["Nb", 0.8626, 0.6424, 0.5724], ["O", 0.6691, 0.6481, 0.8218], ["O", 0.0152, 0.1886, 0.6442], ["O", 0.6039, 0.2037, 0.7976], ["O", 0.822, 0.609, 0.2737], ["Al", 0.1867, 0.8148, 0.5305], ["O", 0.4765, 0.9311, 0.6427], ["O", 0.4934, 0.6287, 0.3867], ["O", 0.2656, 0.7062, 0.6556], ["O", 0.7762, 0.1704, 0.5934], ["O", 0.9816, 0.9122, 0.6629], ["Al", 0.7704, 0.9237, 0.4428], ["O", 0.0927, 0.1601, 0.8332], ["O", 0.0037, 0.4358, 0.6653], ["Nb", 0.9352, 0.042, 0.7004], ["O", 0.6242, 0.4285, 0.751], ["Al", 0.1426, 0.4798, 0.2377], ["O", 0.3544, 0.3392, 0.5385], ["O", 0.2679, 0.5836, 0.5806], ["Al", 0.9909, 0.3238, 0.336], ["Nb", 0.6236, 0.2504, 0.7202], ["O", 0.8027, 0.4723, 0.8361], ["Nb", 0.7612, 0.5679, 0.7875], ["Al", 0.4943, 0.5692, 0.8433], ["O", 0.7615, 0.6548, 0.3711], ["Al", 0.1154, 0.0048, 0.3456], ["Al", 0.6608, 0.0407, 0.6418], ["O", 0.8798, 0.8479, 0.4541], ["H", 0.3591, 0.7144, 0.2379], ["H", 0.9233, 0.4589, 0.2026], ["H", 0.3916, 0.4495, 0.3151], ["H", 0.1507, 0.2781, 0.2176], ["H", 0.4095, 0.4924, 0.9226], ["H", 0.4497, 0.2851, 0.8932], ["H", 0.7584, 0.9691, 0.8749], ["H", 0.7656, 0.8624, 0.8363]]}, "structure_after_r2scan": {"lattice_angstrom": [[11.0, 0.0, 0.0], [-5.5, 9.526, 0.0], [0.0, 0.0, 26.764]], "sites_fractional": [["Mo", 0.1645, 0.6909, 0.0615], ["S", 0.8313, 0.357, 0.0034], ["S", 0.8308, 0.3568, 0.1198], ["Mo", 0.3311, 0.0238, 0.0615], ["S", 0.9978, 0.6904, 0.0032], ["S", 0.9981, 0.691, 0.1201], ["Mo", 0.1639, 0.1899, 0.0617], ["S", 0.8306, 0.8562, 0.0031], ["S", 0.8311, 0.857, 0.1198], ["Mo", 0.3313, 0.5236, 0.062], ["S", 0.9976, 0.1902, 0.003], ["S", 0.9963, 0.1885, 0.1196], ["Mo", 0.4974, 0.857, 0.0619], ["S", 0.1646, 0.5236, 0.0034], ["S", 0.1643, 0.5246, 0.1197], ["Mo", 0.4989, 0.3572, 0.0611], ["S", 0.1643, 0.0236, 0.0032], ["S", 0.1644, 0.0236, 0.12], ["Mo", 0.6644, 0.6899, 0.0617], ["S", 0.3303, 0.3563, 0.0035], ["S", 0.3328, 0.3564, 0.1195], ["Mo", 0.8306, 0.0231, 0.0612], ["S", 0.4978, 0.691, 0.0038], ["S", 0.4979, 0.6902, 0.1203], ["Mo", 0.6641, 0.1898, 0.0616], ["S", 0.3313, 0.8572, 0.0032], ["S", 0.3308, 0.8574, 0.1201], ["Mo", 0.8314, 0.5242, 0.0617], ["S", 0.4981, 0.1899, 0.0029], ["S", 0.4979, 0.1905, 0.1198], ["Mo", 0.9978, 0.857, 0.0616], ["S", 0.6659, 0.5244, 0.0031], ["S", 0.6644, 0.5233, 0.12], ["Mo", 0.9978, 0.3564, 0.0617], ["S", 0.6636, 0.023, 0.0031], ["S", 0.6646, 0.0236, 0.12], ["O", 0.9558, 0.9072, 0.3093], ["O", 0.1395, 0.4617, 0.3018], ["O", 0.9311, 0.6404, 0.645], ["O", 0.1343, 0.1458, 0.4729], ["Al", 0.0174, 0.9528, 0.5936], ["O", 0.4145, 0.6673, 0.8213], ["O", 0.819, 0.7874, 0.5875], ["Al", 0.4297, 0.5176, 0.6707], ["O", 0.6359, 0.0892, 0.5035], ["O", 0.3958, 0.2109, 0.8678], ["Al", 0.1898, 0.503, 0.4213], ["O", 0.8648, 0.1066, 0.4531], ["O", 0.1709, 0.9108, 0.4824], ["Al", 0.0776, 0.9601, 0.4435], ["O", 0.6939, 0.1366, 0.696], ["Al", 0.4025, 0.7635, 0.6008], ["O", 0.0845, 0.6785, 0.3146], ["O", 0.5136, 0.6656, 0.6324], ["O", 0.473, 0.4353, 0.3194], ["O", 0.7868, 0.955, 0.8432], ["Al", 0.2698, 0.227, 0.825], ["O", 0.3225, 0.5531, 0.4699], ["O", 0.5747, 0.2221, 0.3003], ["Al", 0.0396, 0.1844, 0.4279], ["O", 0.4194, 0.7699, 0.3188], ["Al", 0.8404, 0.9766, 0.3251], ["Al", 0.5385, 0.9107, 0.5165], ["O", 0.195, 0.8871, 0.7015], ["O", 0.0354, 0.0541, 0.3901], ["Al", 0.0024, 0.3789, 0.7295], ["Al", 0.7922, 0.313, 0.812], ["Al", 0.2414, 0.6564, 0.3146], ["Al", 0.9368, 0.1226, 0.806], ["Al", 0.8653, 0.4577, 0.6449], ["O", 0.204, 0.6413, 0.3859], ["Al", 0.2069, 0.2446, 0.6482], ["O", 0.9129, 0.6993, 0.7449], ["O", 0.5004, 0.5313, 0.906], ["Al", 0.7553, 0.1873, 0.4546], ["O", 0.4089, 0.8511, 0.7464], ["Al", 0.8099, 0.7285, 0.3063], ["Al", 0.008, 0.7775, 0.6903], ["O", 0.3627, 0.8435, 0.5413], ["O", 0.2439, 0.4221, 0.6597], ["O", 0.4506, 0.5618, 0.7312], ["Al", 0.3199, 0.5233, 0.7733], ["O", 0.8674, 0.2206, 0.8317], ["O", 0.3547, 0.4114, 0.8151], ["O", 0.1576, 0.4937, 0.7576], ["Al", 0.6756, 0.7988, 0.6112], ["O", 0.8056, 0.3416, 0.4912], ["Al", 0.9484, 0.5188, 0.4798], ["O", 0.5944, 0.823, 0.4702], ["O", 0.0963, 0.3364, 0.3899], ["Nb", 0.4908, 0.3573, 0.5797], ["Al", 0.7161, 0.2575, 0.5479], ["Al", 0.0851, 0.7081, 0.3809], ["O", 0.9674, 0.2049, 0.7395], ["Al", 0.5815, 0.5161, 0.3781], ["Al", 0.1795, 0.5264, 0.6374], ["Al", 0.9441, 0.1834, 0.5833], ["Al", 0.4522, 0.2582, 0.3252], ["O", 0.1917, 0.1293, 0.5957], ["O", 0.6921, 0.3683, 0.6631], ["O", 0.9139, 0.152, 0.3131], ["O", 0.8934, 0.9649, 0.7598], ["O", 0.6978, 0.8029, 0.2973], ["O", 0.8493, 0.6123, 0.5022], ["Al", 0.441, 0.1058, 0.826], ["O", 0.4386, 0.1344, 0.7028], ["Al", 0.5028, 0.6395, 0.4507], ["O", 0.9647, 0.051, 0.5547], ["O", 0.9777, 0.4769, 0.2306], ["Al", 0.1759, 0.5061, 0.5224], ["O", 0.1702, 0.3565, 0.2058], ["Al", 0.9283, 0.5417, 0.2858], ["O", 0.5514, 0.2327, 0.5664], ["O", 0.0614, 0.4464, 0.4672], ["Al", 0.2662, 0.0647, 0.7247], ["Al", 0.6912, 0.2888, 0.3498], ["Al", 0.164, 0.2014, 0.5361], ["O", 0.62, 0.5718, 0.4483], ["O", 0.257, 0.6579, 0.241], ["O", 0.276, 0.137, 0.3252], ["O", 0.4158, 0.3542, 0.6448], ["O", 0.8743, 0.397, 0.3282], ["O", 0.5806, 0.3537, 0.3786], ["O", 0.1163, 0.8797, 0.3865], ["O", 0.4218, 0.9483, 0.8455], ["O", 0.5889, 0.8594, 0.5714], ["O", 0.3043, 0.1064, 0.7883], ["O", 0.7167, 0.913, 0.3777], ["O", 0.649, 0.532, 0.5749], ["Al", 0.4204, 0.8251, 0.8073], ["Al", 0.8102, 0.6619, 0.4367], ["O", 0.8371, 0.4452, 0.5793], ["O", 0.0898, 0.3215, 0.5492], ["O", 0.091, 0.6253, 0.5243], ["O", 0.7233, 0.1975, 0.3943], ["O", 0.1686, 0.141, 0.7037], ["Al", 0.5653, 0.7765, 0.3425], ["O", 0.0591, 0.8225, 0.5718], ["O", 0.7559, 0.948, 0.6541], ["Al", 0.344, 0.8573, 0.6896], ["O", 0.8456, 0.3738, 0.7487], ["O", 0.9438, 0.6074, 0.4225], ["Nb", 0.8629, 0.6412, 0.5705], ["O", 0.6707, 0.6471, 0.8218], ["O", 0.0148, 0.1867, 0.6427], ["O", 0.6067, 0.2049, 0.7962], ["O", 0.8222, 0.6068, 0.271], ["Al", 0.1864, 0.8136, 0.5285], ["O", 0.4772, 0.929, 0.641], ["O", 0.4938, 0.6262, 0.3838], ["O", 0.2652, 0.7035, 0.653], ["O", 0.7756, 0.1694, 0.5924], ["O", 0.9816, 0.9104, 0.6614], ["Al", 0.7699, 0.9215, 0.4402], ["O", 0.0951, 0.1567, 0.8305], ["O", 0.0058, 0.4354, 0.6635], ["Nb", 0.9357, 0.0414, 0.6986], ["O", 0.6286, 0.4308, 0.7501], ["Al", 0.141, 0.4759, 0.2355], ["O", 0.3532, 0.3361, 0.5361], ["O", 0.2702, 0.582, 0.578], ["Al", 0.9901, 0.3219, 0.3338], ["Nb", 0.6268, 0.2518, 0.719], ["O", 0.8069, 0.473, 0.834], ["Nb", 0.7646, 0.5702, 0.7866], ["Al", 0.4958, 0.5681, 0.8439], ["O", 0.762, 0.6528, 0.3682], ["Al", 0.1165, 0.0033, 0.343], ["Al", 0.6612, 0.0408, 0.6411], ["O", 0.8797, 0.8461, 0.4511], ["H", 0.353, 0.7175, 0.2312], ["H", 0.9174, 0.4477, 0.2016], ["H", 0.4007, 0.4528, 0.3075], ["H", 0.1513, 0.2706, 0.2218], ["H", 0.4156, 0.4941, 0.9252], ["H", 0.4509, 0.2811, 0.8924], ["H", 0.7713, 0.9693, 0.8776], ["H", 0.772, 0.8607, 0.8384]]}, "definitions": "The barrier for holes is the channel's valence edge less the insulator's, and that for electrons is the insulator's conduction edge less the channel's. By our own rule, the glass's valence edge passes over one filled level for every 20 anions, which in oxides usually puts it 0.2 to 0.7 eV under the highest, and with nitrogen can put it further. Its conduction edge passes over up to as many empty levels that are spread over fewer than ten atoms.", "run_times": ["r²SCAN and HSE06 on the channel in our DFT code, 2 runs (3 to 12 atoms): 8 to 30 s each on 16 vCPUs (AMD EPYC, Intel Xeon).", "melt, quench and vibrations of the glass with PET-MAD, 6 runs (120 atoms): 2,654 to 5,078 s each on 4 vCPUs (AMD EPYC).", "r²SCAN relaxation of the glass in our DFT code, 6 runs (120 atoms): 116 to 517 s each on 16 vCPUs (AMD EPYC, Intel Xeon).", "levels of the glass in our DFT code, once with HSE06 and twice with dielectric-dependent PBE0, 6 runs (120 atoms): 138 to 268 s each on 16 vCPUs (AMD EPYC).", "melt and quench of the film with PET-MAD, 16 runs (142 atoms): 1,192 to 1,710 s each on 4 vCPUs (Intel Xeon).", "relaxation of the sheet on the film with PET-MAD and D3, 16 runs (178 atoms): 500 to 867 s each on 4 vCPUs (AMD EPYC).", "r²SCAN+rVV10 relaxation of the stack in our DFT code, 16 runs (178 atoms): 46 to 135 s each on 16 vCPUs (AMD EPYC, Intel Xeon)."]}